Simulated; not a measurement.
{"formula": "C20H36N4O4P2S4", "space_group": "P-1", "property": "refractive index and optical absorption", "method": {"name": "r²SCAN+rVV10 by independent particles, moved to HSE06's gap, without excitons, local fields, phonons or spin–orbit coupling", "program": "dft", "known_error": "In our tests on three crystals of molecules or rare-gas atoms the refractive index was 6 to 9% too high, partly because their relaxed cells are denser than the measured ones."}, "notes": ["Local fields, which are strong in a molecule or a molecular ion, would lower the index most along its bonds, and can halve the birefringence, though they hardly changed a carbonate's.", "The onsets rest on HSE06's gap, which is too narrow in such crystals, and leave out excitons, which lower a real edge and so take back much of that error, or reverse it. In our two tests, that gap lay 0.3 and 0.4 eV above the measured edge of absorption.", "Coordinates of k are in the reciprocal axes of the conventional cell.", "The remaining notes are on the crystal's structure and ground state.", "In a crystal of molecules, the gap in r²SCAN+rVV10 was typically 35 to 45% narrower than by G₀W₀ in our tests."], "values": {"refractive_index_at_long_wavelengths": 1.74, "electronic_permittivity": 3.04, "refractive_index_at_589_nm": 1.8, "refractive_index_at_589_nm_by_polarisation": {"at 46° from c": 1.61, "at 55° from c": 1.82, "at 37° from a": 1.95}, "birefringence_at_long_wavelengths": 0.273, "birefringence_at_589_nm": 0.345, "abbe_number": 16, "onset_of_direct_absorption_at_1_per_μm_eV": 3.58, "onset_above_band_gap_eV": 0.17, "onset_of_direct_absorption_at_10_per_μm_eV": 3.58, "direct_absorption_at_589_nm_per_μm": 0, "efficiency_of_an_ideal_solar_cell_0.5_μm_thick_by_direct_absorption_percent": 0.9}, "structure": {"cell": {"a": 7.597, "b": 8.161, "c": 12.123, "alpha": 73.29, "beta": 78.11, "gamma": 78.33}, "sites": [["C", "2i", 0.0008, 0.3229, 0.5161], ["C", "2i", 0.0521, 0.7329, 0.9594], ["C", "2i", 0.1407, 0.9421, 0.7661], ["C", "2i", 0.1387, 0.5565, 0.5329], ["C", "2i", 0.1368, 0.3803, 0.5489], ["C", "2i", 0.2049, 0.7944, 0.8646], ["C", "2i", 0.2689, 0.7976, 0.1663], ["C", "2i", 0.3536, 0.7457, 0.5439], ["C", "2i", 0.3941, 0.1951, 0.8558], ["C", "2i", 0.4594, 0.6994, 0.1534], ["H", "2i", 0.0149, 0.1619, 0.0005], ["H", "2i", 0.0053, 0.1861, 0.5273], ["H", "2i", 0.0422, 0.9053, 0.7269], ["H", "2i", 0.0487, 0.3055, 0.0767], ["H", "2i", 0.0749, 0.0534, 0.7999], ["H", "2i", 0.1035, 0.6232, 0.0268], ["H", "2i", 0.1697, 0.7117, 0.1787], ["H", "2i", 0.2539, 0.9824, 0.6983], ["H", "2i", 0.246, 0.2861, 0.586], ["H", "2i", 0.251, 0.9035, 0.0885], ["H", "2i", 0.2447, 0.8517, 0.2415], ["H", "2i", 0.261, 0.2764, 0.8562], ["H", "2i", 0.3077, 0.8302, 0.901], ["H", "2i", 0.3445, 0.4979, 0.6296], ["H", "2i", 0.3911, 0.093, 0.9371], ["H", "2i", 0.423, 0.1347, 0.7831], ["H", "2i", 0.4558, 0.147, 0.4177], ["H", "2i", 0.486, 0.6409, 0.0797], ["P", "2i", 0.4946, 0.6357, 0.7496], ["O", "2i", 0.2936, 0.6442, 0.82], ["O", "2i", 0.4705, 0.5572, 0.2609], ["N", "2i", 0.2809, 0.5986, 0.5729], ["N", "2i", 0.48, 0.7452, 0.6111], ["S", "2i", 0.3091, 0.9197, 0.434], ["S", "2i", 0.332, 0.2878, 0.1888]], "relaxed_in": "r²SCAN+rVV10", "starting_structure": "a measured one from the Crystallography Open Database"}, "ground_state": {"method": "r²SCAN+rVV10", "program": "dft", "energy_above_hull_meV_per_atom": 138, "magnetic_order": "none"}, "notes_on_the_results": {"notes": ["Every transition is moved up by 0.67 eV, which makes the least direct gap 3.58 eV, as in HSE06. The band gap in HSE06 is 3.40 eV, and without phonons nothing is absorbed between the two.", "The transition across r²SCAN+rVV10's least direct gap, at the zone-boundary point k = (0, 0, 0.5), is allowed: its Kane energy 2|p|²/m is 1.66 eV, as a mean over polarisations.", "Some polarisation reaches 1 per μm at 3.58 eV, and at 4.92 eV all of them do, a spread of 1.34 eV. The first polarisation lies at 35° from b and the last at 51° from a, 77° apart.", "Up to 11 eV, the mean ε₂, smoothed by 0.1 eV, has 5 peaks, of which the lowest in energy and the most prominent are 2.7 at 3.7 eV, 1.5 at 4.7 eV, 1.7 at 5.1 eV and 2.3 at 7.4 eV.", "The remaining notes are on the crystal's structure and ground state.", "Its volume ends 5% smaller than in the measured structure from which it began. The calculation leaves out thermal and zero-point expansion."]}, "run_times": {"this_property": ["HSE06 single point with band energies (70 atoms, 18 k-points, bands at 6 k-points): 42 s on 32 vCPUs (Intel Xeon).", "r²SCAN+rVV10 single point with independent-particle optics (70 atoms, 32 k-points, 266 bands, k·p interpolation between the k-points): 41 s on 16 vCPUs (AMD EPYC).", "r²SCAN+rVV10 single point with independent-particle optics (70 atoms, 32 k-points, 1 k-point for the optics, 98 empty bands): 38 s on 16 vCPUs (AMD EPYC).", "Together these used 43 vCPU-minutes."]}}